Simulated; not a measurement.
{"formula": "LaRu2Sb2", "space_group": "I4/mmm", "property": "Mössbauer parameters", "of": {"nucleus": "99Ru"}, "method": {"name": "r²SCAN", "program": "dft", "known_error": "In our tests its isomer shifts missed 11 measured ones by 0.06 mm/s on average, of a range of 1.9."}, "notes": ["The parameters are for atoms at rest. Velocities are for the γ ray of 89.4 keV. The coupling is eQVzz, for the excited level's tabulated quadrupole moment Q of +231 mb (Stone, IAEA, INDC(NDS)-0833, 2021).", "The isomer shift is against Ru metal, from the density at the nucleus by a straight line that is fitted to the measured shifts of 11 sites. Four of those are complex ions, which we calculated in salts of our own choice. We haven't compared this nucleus's calculated couplings with measured ones.", "Spin–orbit coupling is left out, which can move the gradients at and beside Sb. In our tests it moved some heavy elements' by next to nothing, and Bi's in Bi₂Se₃ by over half."], "values": {"sites": {"Ru": {"isomer_shift_mm_per_s": -0.67, "quadrupole_coupling_mm_per_s": -0.16, "Vzz_1e21_V_per_m2": -2.13, "asymmetry": 0, "Vzz_axis": "along c"}}}, "structure": {"cell": {"a": 4.447, "c": 11.14}, "sites": [["La", "2a", 0, 0, 0], ["Ru", "4d", 0, 0.5, 0.25], ["Sb", "4e", 0, 0, 0.3668]], "relaxed_in": "r²SCAN", "starting_structure": "a calculated one from the Alexandria database"}, "ground_state": {"method": "r²SCAN", "program": "dft", "energy_above_hull_meV_per_atom": 102, "magnetic_order": "none"}, "notes_on_the_results": {"notes": ["By Löwdin's projections, Ru's d orbitals hold 7.64 electrons, and dxy + dx²−y² − (dxz + dyz)/2 − dz² is −0.17, with z along the axis of Vzz. These counts move charge from anions to cations, so they compare only between sites with like neighbours, and to about 0.03 electron. A positive imbalance makes Vzz more positive, but uneven p orbitals, which aren't counted, often outweigh it."]}, "run_times": {"this_property": ["r²SCAN single point with electric field gradients, 2 runs (5 atoms): 14 s (1,600 k-points) and 27 s (3,888 k-points) on 4 vCPUs (Intel Xeon).", "r²SCAN single point (5 atoms, 864 k-points): 26 s on 4 vCPUs (Intel Xeon).", "Together these used 4.5 vCPU-minutes."]}}